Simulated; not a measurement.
{"material": "amorphous SiO₂/largely crystalline HfO₂ with an oxide layer of 75% Ti and 25% Sn", "family": "dipole layers between amorphous silica and largely crystalline hafnia", "design": {"dopant": "Sn", "codopant": "Ti", "share": 75}, "added_cations_1e14_per_cm2": {"Sn": 1.81, "Ti": 5.44}, "method": "Learned potentials made this structure. NEP89 quenched the two films, and PET-MAD relaxed them, and then, with every mass set to 25 u, melted the middle of the stack at 5000 K, held it at 3200 K for 4.5 ps, cooled it to 1400 K in 9 ps and then to 100 K, and relaxed it. r²SCAN at 500 eV (PAW, Γ point, dipole correction) then relaxed it for up to 12 steps, towards 0.12 eV/Å. Atoms tagged 0 stayed where the potentials put them, and those tagged 2 moved as one body. The undoped stacks' and crystalline oxides' values were calculated beforehand in the DFT code, with the same PAW files. A threshold shift is the vacuum step of a blank, which is the same stack with a layer of HfO₂, less this stack's.", "check_against_measurements": "This method missed its check: for six elements, differences between mean shifts were 0.32 V off, where 0.25 was allowed and predicting no change gives 0.44. That supports a large change's direction, and not its size. The other quantities are unchecked. No measured shift was compared for Sn. Measured with Ti alone, in other stacks: about +0.25 V for 1 nm of its oxide (Maeng et al., Applied Physics Letters 96, 082905, 2010).", "limits": "There is no silicon channel, gate metal or fixed charge, and the layer was put at the interface by hand. The potentials have no explicit long-range electrostatics. PET-MAD's energies favour large dipoles more than r²SCAN's do, so it probably exaggerates differences between layers. The slab's free faces can set its gap. The melt's height is fixed by an assumed volume for each oxide, which the added thickness mostly repeats.", "note": "This is one small glass. Its step scatters from glass to glass by 0.6 to 1.2 V, depending on the layer, so only the mean of many is a prediction. A state's shares are as the DFT code divides it among the atoms, and another division would give other shares.", "zero_of_the_shifts": "The blank only adds HfO₂ to HfO₂, which should shift nothing, yet its vacuum step lies 0.26 ± 0.05 V from that of the stack with no layer, for an unknown cause. So the zero of these shifts is unsure by about that much, and those from the blank were mostly more negative than the measured ones. This layer's mean shift is negative from the blank and positive from the stack with no layer, so the calculation doesn't show which way it moves a threshold.", "threshold_shift_of_all_cells_V": {"mean": -0.15, "standard_error": 0.065, "cells": 123, "mean_from_the_stack_with_no_layer": 0.126}, "r2SCAN": {"vacuum_step_hafnia_less_silica_eV": -1.757, "slab_gap_eV": 2.951, "highest_filled_state_shares": {"O": 0.96, "Si": 0.0, "Hf": 0.04, "Sn": 0.0, "Ti": 0.0}, "lowest_empty_state_shares": {"O": 0.18, "Si": 0.0, "Hf": 0.03, "Sn": 0.0, "Ti": 0.79}, "threshold_shift_V": 0.055, "largest_force_left_eV_per_angstrom": 0.112, "dopants": {"Sn": {"effective_coordination_number": 3.98, "oxygen_bond_angstrom": 1.929, "share_of_its_oxygens_on_Si": 0.5, "share_of_its_oxygens_on_Hf": 0.38}, "Ti": {"effective_coordination_number": 4.59, "oxygen_bond_angstrom": 1.897, "share_of_its_oxygens_on_Si": 0.44, "share_of_its_oxygens_on_Hf": 0.56}}, "Si_O_Si_bridges": 39, "oxygens_on_one_Si": 18, "O_O_bonds": 0}, "structure_from_the_learned_potentials": {"cell_angstrom": [10.5, 10.5, 29.0], "elements": "O O O O O Si Si Si Si O Si Si O O O O O O O O Si Si O O Si Si O O O O Si O O Si Si O O Si O O Si Si Si Si O Si O O O O O O Si Si O O O Si O O O O O Si O O O O O Si O O Hf O Hf Hf Hf Hf O O O O O O O O O O O Hf O O O O O O O O O O O O O O Hf Hf Hf O O O O O Hf Hf Hf O O O O O Hf Hf Hf Hf Hf Hf O Hf O Hf Hf O O O O O Hf Hf O O Hf O O O O Sn O O Ti O Ti Sn O O O O O O O Ti Ti O O Ti O O O Ti", "tags": "011010011110010011100101011000111100001111111011100001110000000000111001221111211121211221222121121212211212212121211212122122221122111121222112111111111111111111111111", "positions_angstrom": [[1.5, 6.109, 8.604], [3.719, 1.295, 14.036], [0.759, 8.726, 9.505], [9.453, 1.032, 5.277], [9.95, 3.702, 16.185], [4.208, 8.184, 6.283], [9.647, 2.476, 6.072], [8.334, 7.798, 16.411], [0.046, 10.472, 13.18], [4.879, 8.997, 11.444], [6.904, 4.088, 9.455], [3.072, 6.487, 8.471], [7.533, 4.379, 7.974], [8.103, 6.025, 11.987], [8.498, 3.562, 5.659], [2.8, 2.696, 7.597], [1.878, 0.926, 9.723], [0.007, 4.717, 11.586], [4.899, 6.236, 12.33], [9.347, 2.106, 7.635], [7.524, 4.675, 6.387], [9.167, 5.36, 10.945], [7.769, 8.031, 7.716], [8.903, 10.413, 13.262], [6.704, 9.218, 7.746], [0.295, 7.231, 8.94], [5.73, 5.009, 10.115], [3.265, 4.152, 5.512], [8.193, 6.123, 6.003], [9.105, 8.671, 5.476], [4.964, 1.408, 13.005], [7.464, 1.477, 15.116], [9.65, 0.435, 9.675], [5.431, 1.353, 10.005], [9.963, 10.041, 5.789], [0.976, 9.902, 5.269], [5.645, 8.907, 6.561], [2.952, 1.328, 8.461], [5.893, 0.069, 13.368], [5.849, 2.711, 13.467], [8.003, 7.568, 12.457], [4.43, 5.6, 10.923], [0.649, 10.322, 10.062], [6.508, 2.803, 14.951], [9.726, 6.534, 9.948], [2.338, 2.895, 6.04], [6.895, 7.97, 13.605], [3.733, 6.69, 9.933], [4.606, 1.608, 11.41], [3.351, 7.867, 7.636], [0.69, 3.065, 5.908], [9.98, 10.101, 7.411], [4.397, 5.188, 6.15], [6.239, 9.229, 10.602], [5.892, 8.846, 9.087], [7.165, 6.716, 16.847], [5.934, 4.643, 5.947], [2.359, 10.478, 5.884], [3.961, 5.355, 7.719], [3.424, 9.337, 5.463], [2.252, 0.192, 7.517], [2.692, 1.472, 5.29], [4.458, 0.77, 8.725], [8.807, 7.499, 6.609], [10.143, 7.243, 7.472], [4.354, 6.725, 5.536], [7.546, 8.463, 11.17], [8.274, 4.169, 10.315], [6.224, 2.62, 9.421], [9.003, 0.622, 8.193], [7.481, 0.161, 7.763], [1.473, 8.534, 18.18], [4.018, 5.013, 23.302], [5.168, 3.262, 23.727], [3.031, 1.591, 19.684], [0.346, 3.327, 18.274], [0.318, 6.805, 18.431], [2.736, 8.56, 16.22], [10.418, 3.272, 23.731], [6.761, 1.394, 18.177], [1.587, 6.8, 20.066], [1.551, 1.641, 18.371], [2.726, 3.269, 23.677], [6.634, 8.727, 18.376], [5.488, 5.013, 21.913], [9.185, 6.674, 15.516], [9.551, 5.239, 18.002], [5.487, 8.515, 21.91], [10.414, 10.27, 23.725], [5.592, 3.223, 18.299], [7.972, 10.269, 23.676], [8.014, 8.519, 21.719], [5.489, 1.516, 21.908], [6.882, 3.273, 20.028], [2.723, 10.266, 23.673], [9.315, 6.955, 19.846], [7.285, 4.381, 17.797], [2.767, 1.521, 21.718], [4.909, 10.253, 16.578], [2.765, 8.52, 21.713], [3.821, 8.261, 14.625], [5.165, 10.265, 23.723], [5.162, 6.763, 23.725], [9.456, 7.838, 13.071], [5.573, 6.839, 18.319], [1.353, 10.271, 22.2], [0.534, 10.443, 18.275], [8.016, 5.017, 21.721], [10.414, 6.768, 23.727], [4.22, 1.686, 18.023], [7.971, 6.772, 23.676], [9.43, 3.292, 19.715], [6.606, 3.265, 22.201], [8.25, 1.45, 19.551], [1.356, 3.272, 22.202], [9.41, 10.016, 19.586], [6.799, 6.551, 19.927], [8.018, 1.521, 21.72], [4.191, 10.17, 19.516], [7.975, 3.269, 23.678], [3.049, 5.03, 19.601], [4.016, 8.514, 23.299], [9.266, 8.518, 23.304], [8.234, 5.005, 19.61], [6.602, 6.765, 22.201], [9.269, 5.018, 23.305], [2.722, 6.77, 23.669], [4.021, 1.515, 23.301], [1.241, 7.289, 15.897], [3.596, 1.365, 16.037], [6.604, 10.266, 22.201], [0.237, 8.52, 21.914], [1.565, 5.084, 18.173], [1.644, 10.278, 20.042], [0.408, 1.455, 13.7], [4.62, 5.052, 18.073], [9.27, 1.52, 23.305], [2.985, 8.477, 19.623], [0.239, 1.524, 21.914], [2.767, 5.015, 21.716], [1.351, 6.769, 22.198], [7.007, 10.286, 20.145], [7.434, 4.138, 15.094], [0.237, 5.019, 21.912], [9.653, 1.449, 17.988], [4.961, 8.022, 13.119], [6.574, 0.312, 10.469], [1.65, 3.351, 20.071], [7.48, 10.336, 14.345], [3.963, 7.98, 17.719], [5.606, 10.375, 18.221], [0.727, 2.921, 14.89], [5.343, 2.79, 16.096], [0.601, 10.233, 11.686], [3.165, 4.627, 11.307], [2.082, 10.426, 16.52], [2.126, 2.718, 16.209], [4.144, 6.812, 19.909], [9.306, 8.223, 17.677], [8.4, 4.998, 16.342], [8.174, 8.641, 19.639], [1.627, 4.193, 13.772], [4.184, 3.31, 19.863], [0.37, 7.548, 14.208], [7.929, 9.191, 15.722], [1.479, 6.777, 12.992], [0.737, 9.354, 14.177], [1.649, 5.1, 12.277]]}, "structure_after_r2SCAN": {"cell_angstrom": [10.5, 10.5, 29.0], "elements": "O O O O O Si Si Si Si O Si Si O O O O O O O O Si Si O O Si Si O O O O Si O O Si Si O O Si O O Si Si Si Si O Si O O O O O O Si Si O O O Si O O O O O Si O O O O O Si O O Hf O Hf Hf Hf Hf O O O O O O O O O O O Hf O O O O O O O O O O O O O O Hf Hf Hf O O O O O Hf Hf Hf O O O O O Hf Hf Hf Hf Hf Hf O Hf O Hf Hf O O O O O Hf Hf O O Hf O O O O Sn O O Ti O Ti Sn O O O O O O O Ti Ti O O Ti O O O Ti", "tags": "011010011110010011100101011000111100001111111011100001110000000000111001221111211121211221222121121212211212212121211212122122221122111121222112111111111111111111111111", "positions_angstrom": [[1.5, 6.109, 8.604], [3.982, 1.43, 13.997], [0.77, 8.72, 9.483], [9.453, 1.032, 5.277], [10.278, 3.845, 15.97], [4.208, 8.184, 6.283], [9.647, 2.476, 6.072], [8.59, 7.909, 16.286], [0.225, 10.424, 13.157], [5.028, 8.958, 11.502], [6.956, 4.065, 9.448], [3.072, 6.487, 8.471], [7.533, 4.379, 7.974], [8.211, 6.001, 11.972], [8.498, 3.562, 5.659], [2.8, 2.696, 7.597], [1.884, 0.946, 9.71], [0.07, 4.65, 11.586], [4.832, 6.089, 12.308], [9.347, 2.106, 7.635], [7.524, 4.675, 6.387], [9.241, 5.304, 10.927], [7.769, 8.031, 7.716], [9.091, 10.418, 13.213], [6.704, 9.218, 7.746], [0.304, 7.231, 8.93], [5.802, 5.019, 10.076], [3.265, 4.152, 5.512], [8.193, 6.123, 6.003], [9.105, 8.671, 5.476], [5.196, 1.518, 12.933], [7.76, 1.67, 14.996], [9.671, 0.428, 9.674], [5.48, 1.342, 9.959], [9.963, 10.041, 5.789], [0.976, 9.902, 5.269], [5.645, 8.907, 6.561], [2.952, 1.328, 8.461], [6.155, 0.212, 13.277], [6.093, 2.841, 13.322], [8.162, 7.556, 12.406], [4.461, 5.55, 10.827], [0.678, 10.317, 10.036], [6.797, 2.983, 14.785], [9.773, 6.494, 9.944], [2.338, 2.895, 6.04], [7.04, 7.829, 13.569], [3.775, 6.711, 9.915], [4.713, 1.65, 11.376], [3.351, 7.867, 7.636], [0.69, 3.065, 5.908], [9.98, 10.101, 7.411], [4.397, 5.188, 6.15], [6.337, 9.223, 10.6], [5.922, 8.834, 9.102], [7.477, 6.784, 16.727], [5.934, 4.643, 5.947], [2.359, 10.478, 5.884], [3.961, 5.355, 7.719], [3.424, 9.337, 5.463], [2.252, 0.192, 7.517], [2.692, 1.472, 5.29], [4.458, 0.77, 8.725], [8.807, 7.499, 6.609], [10.143, 7.243, 7.472], [4.354, 6.725, 5.536], [7.668, 8.47, 11.143], [8.328, 4.122, 10.306], [6.274, 2.606, 9.375], [9.003, 0.622, 8.193], [7.481, 0.161, 7.763], [1.81, 8.725, 18.054], [4.491, 5.186, 23.136], [5.641, 3.434, 23.561], [3.488, 1.755, 19.547], [0.809, 3.498, 18.086], [0.74, 6.944, 18.193], [2.931, 8.641, 16.1], [10.891, 3.444, 23.565], [7.187, 1.566, 18.009], [2.035, 6.951, 19.869], [1.998, 1.81, 18.268], [3.199, 3.442, 23.512], [7.004, 8.886, 18.213], [5.962, 5.186, 21.747], [9.45, 6.803, 15.359], [9.972, 5.388, 17.806], [5.961, 8.687, 21.745], [10.888, 10.443, 23.56], [6.012, 3.394, 18.152], [8.446, 10.442, 23.51], [8.488, 8.691, 21.553], [5.962, 1.689, 21.742], [7.335, 3.435, 19.867], [3.196, 10.439, 23.508], [9.764, 7.107, 19.674], [7.734, 4.458, 17.63], [3.24, 1.694, 21.552], [5.332, 10.466, 16.398], [3.239, 8.693, 21.548], [3.993, 8.267, 14.527], [5.638, 10.438, 23.557], [5.636, 6.936, 23.56], [9.645, 7.845, 12.95], [5.933, 7.042, 18.195], [1.827, 10.444, 22.034], [0.967, 10.641, 18.135], [8.49, 5.19, 21.555], [10.887, 6.94, 23.561], [4.651, 1.852, 17.894], [8.445, 6.944, 23.511], [9.886, 3.466, 19.537], [7.08, 3.438, 22.035], [8.682, 1.628, 19.374], [1.83, 3.444, 22.037], [9.837, 10.166, 19.391], [7.245, 6.723, 19.747], [8.491, 1.693, 21.554], [4.615, 10.322, 19.335], [8.448, 3.442, 23.512], [3.484, 5.204, 19.445], [4.489, 8.687, 23.133], [9.739, 8.691, 23.138], [8.686, 5.174, 19.44], [7.076, 6.938, 22.036], [9.742, 5.19, 23.139], [3.195, 6.943, 23.504], [4.494, 1.688, 23.136], [1.428, 7.328, 15.942], [3.927, 1.53, 15.967], [7.078, 10.439, 22.035], [0.711, 8.693, 21.748], [2.009, 5.235, 17.995], [2.092, 10.442, 19.898], [0.643, 1.368, 13.728], [5.051, 5.226, 17.942], [9.743, 1.693, 23.14], [3.375, 8.645, 19.46], [0.712, 1.697, 21.749], [3.24, 5.188, 21.55], [1.825, 6.942, 22.032], [7.458, 10.461, 19.97], [7.732, 4.312, 14.897], [0.711, 5.192, 21.746], [10.089, 1.627, 17.806], [5.132, 7.841, 13.072], [6.632, 0.308, 10.424], [2.106, 3.543, 19.907], [7.676, 10.509, 14.297], [4.27, 8.126, 17.54], [6.025, 10.556, 18.044], [1.011, 2.92, 14.756], [5.654, 2.995, 15.953], [0.734, 10.193, 11.653], [3.202, 4.538, 11.053], [2.438, 10.567, 16.392], [2.377, 2.864, 16.128], [4.583, 7.013, 19.78], [9.584, 8.325, 17.528], [8.741, 5.087, 16.178], [8.614, 8.776, 19.44], [2.019, 3.962, 13.5], [4.633, 3.479, 19.726], [0.501, 7.504, 14.161], [8.117, 9.27, 15.599], [1.602, 6.624, 13.031], [0.924, 9.303, 14.154], [1.772, 5.015, 12.136]]}, "run_times": ["melt and quench of 2 cells with the learned potential PET-MAD, 64 runs (168 atoms): 2,200 to 5,316 s each on 4 vCPUs (AMD EPYC, Intel Xeon).", "r²SCAN relaxation, 128 runs (168 atoms): 105 to 1,274 s each on 16 vCPUs (AMD EPYC, Intel Xeon).", "HSE06 single point, 4 runs (168 atoms): 670 to 1,073 s each on 16 vCPUs (AMD EPYC, Intel Xeon)."]}